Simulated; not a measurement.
{"formula": "VMnIr2", "space_group": "Pmm2", "property": "orbital make-up of the electronic states", "method": {"name": "r²SCAN, with Löwdin's projections of the states", "program": "our DFT code", "known_error": "In our tests on 61 crystals, our DFT code and VASP agreed within 0.05 eV on a centre and 1 point on a share nine times in ten, but another choice of orbitals often changes a share by 10 to 60% of itself, and typically moves a centre by 0.1 eV, or by 0.3 for an early metal's d and 0.7 for a metal's p."}, "notes": ["Our DFT code projects the states on free atoms' orbitals, made orthogonal by Löwdin's method, and our own script averages over energy, so counts and shares are approximate.", "A shell's centre is the mean energy of the middle 80% of its filled states, over all its element's atoms, and its marks are the means around their 10% and 90% points. Its count includes its share of the bonds, so a formally empty shell has one too.", "Energies are from the Fermi level, and states are counted down to −12 eV, or −17 for V 3d. A shell may have gaps between its marks, so its centre is a mean and needn't be a level. Weight in a distant band can pull a mark far out, and the centre too.", "Densities of states are of both spins, and are converged to about 5%, except beside narrow peaks and in dips. Those at the Fermi level are averaged over about 0.1 eV, so beside a steep edge they take in its tail.", "The rest of the states lies in shells that aren't named, such as most elements' outer s, or in no orbital, as between the atoms. Most metals' empty p shells aren't projected on, so their neighbours' counts and shares take in part of that weight.", "These states are calculated without spin–orbit coupling, which would split Ir 5d.", "The remaining notes are on the crystal's structure and ground state.", "r²SCAN can give a metal moments that are too large, or that the real one lacks, and can choose the wrong order."], "values": {"filled_shells": {"V 3d": {"electrons_per_atom": 3.9, "centre_eV": -2.29, "lower_mark_eV": -5.4, "upper_mark_eV": -0.3}, "Mn 3d": {"electrons_per_atom": 5.6, "centre_eV": -3.18, "lower_mark_eV": -5.5, "upper_mark_eV": -1.1}, "Ir 5d": {"electrons_per_atom": 8.0, "centre_eV": -3.62, "lower_mark_eV": -5.8, "upper_mark_eV": -1.2}}, "states_at_the_fermi_level_per_eV_per_atom": 0.66, "mean_states_per_eV_per_atom_in_ranges_from_the_fermi_level": {"−1.5 to 0 eV": 0.84, "−0.3 to 0 eV": 0.73, "0 to 0.3 eV": 0.74, "0 to 1.5 eV": 1.03}, "shares_at_the_fermi_level_percent": {"V 3d": 39, "Ir 5d": 34, "Mn 3d": 15, "the rest": 12}, "states_at_the_fermi_level_per_eV_per_atom_of_its_element": {"V 3d": 1.02, "Mn 3d": 0.39, "Ir 5d": 0.45}}, "structure": {"cell": {"a": 2.737, "b": 4.335, "c": 4.58}, "sites": [["V", "1a", 0, 0, 0], ["Mn", "1b", 0, 0.5, 0.3617], ["Ir", "1c", 0.5, 0, 0.4839], ["Ir", "1d", 0.5, 0.5, 0.8602]], "relaxed_in": "r²SCAN", "starting_structure": "a calculated one from the Open Quantum Materials Database"}, "ground_state": {"method": "r²SCAN", "program": "our DFT code", "energy_above_hull_meV_per_atom": 70, "magnetic_order": "antiferromagnetic"}, "notes_on_the_results": {"notes": ["Within 1.5 eV of the Fermi level the density of states, per eV and atom and averaged over about 0.1 eV, is highest (1.39) at +1.15 eV. Within 1.5 eV of the Fermi level it is lowest (0.63) at +0.05 eV."]}, "run_times": {"this_property": ["Our DFT code, r²SCAN single point with density of states (8 atoms, 9×9×9 k-mesh, 16×16×16 k-mesh for the density of states, spin-polarised): 1.9 min on 16 vCPUs (Intel Xeon)."]}}